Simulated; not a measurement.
{"formula": "La2S3", "space_group": "Pnma", "property": "point defect", "of": {"defect": "F on S's site", "site": ["S", "4c", 0.0103, 0.25, 0.3903]}, "method": {"name": "DD-RSH-CAM supercell at one k-point, with the atoms held where r²SCAN+rVV10 left them after a search in PBEsol, and corrected for its size", "program": "VASP 6.6.1, with our DFT code for the band gap and the permittivities, and pydefect 0.10.1 for the correction", "known_error": "Seventeen donors' levels were 0.19 eV from measured ones on average, but the six deeper than 0.1 eV were 0.4 off and the worst 1.7."}, "notes": ["Charges from +1 to −1 were calculated, in a supercell of 80 atoms whose images lie 11.2 Å apart. There, at one mean-value k-point, away from Γ, VASP relaxed 13 defect structures with PBEsol, and then, with r²SCAN+rVV10, the best at each charge that the defect held. A relaxation stops, often at its first step in the second functional, once it is predicted to gain under 4 meV more in the first or 8 meV in the second, and that gain is counted. One that runs out of steps may have up to 50 meV left. The size correction (after Kumagai and Oba) uses a static permittivity of 18 to 20 by axis. Of three sites it is on the one that is lowest at a charge of +1, by 0.13 and 0.29 eV in PBEsol. Its other charges were started only there, and on another site its levels may differ.", "Only the nearest neighbours are listed, so longer bonds may be left out.", "A shallow level's depth isn't the hybrid's own, since the model takes its mass and permittivity from the study in r²SCAN.", "The remaining notes are on the crystal's structure and ground state.", "The gap in r²SCAN+rVV10 is typically 20 to 30% too narrow, by our tests."], "caution": "Some of these results are doubtful; see the notes after them.", "values": {"host_band_gap_eV": 1.92, "stable_charges": [1, 0], "transition_levels": [{"charges": "+1/0", "above_valence_band_eV": 1.9, "below_conduction_band_eV": 0.02, "kind": "shallow donor"}]}, "structure": {"cell": {"a": 7.587, "b": 4.15, "c": 15.844}, "sites": [["La", "4c", 0.145, 0.25, 0.2045], ["La", "4c", 0.2645, 0.25, 0.9558], ["S", "4c", 0.0103, 0.25, 0.3903], ["S", "4c", 0.1462, 0.25, 0.7802], ["S", "4c", 0.3714, 0.25, 0.567]], "relaxed_in": "r²SCAN+rVV10", "starting_structure": "a measured one from the Crystallography Open Database"}, "ground_state": {"method": "r²SCAN+rVV10", "program": "our DFT code", "energy_above_hull_meV_per_atom": 0, "magnetic_order": "none"}, "notes_on_the_results": {"notes": ["VASP then ran DD-RSH-CAM on two of the defect's structures and on the perfect cell, with the atoms held. Those are the states that were stable in r²SCAN or might become so, and the hybrid hasn't tested any other charge. The valence-band top is the perfect cell's highest level, moved by r²SCAN's step from its k-point to the true top, and the gap of 1.9 eV is DD-RSH-CAM's by our DFT code. DD-RSH-CAM's share of exact exchange falls from 100% at short range to 14% at long range, which is the inverse of the crystal's electronic permittivity, and is half way between at 0.4 Å.", "As the Fermi level rises through the gap, the defect's charge goes from +1 to 0. (+1/0) is shallow: no deeper state of its electron was found, and a hydrogen-like model with a calculated band mass of 0.49 free-electron masses binds it by roughly 0.019 eV. No negative state was found to be stable in the gap.", "Counting from the valence-band top, the study from r²SCAN+rVV10's energies, in HSE06's gap of 1.7 eV, has (+1/0) shallow, about 0.019 eV from the conduction-band bottom by a hydrogen-like model.", "At a charge of +1, it has 3 La at 2.43 to 2.92 Å, where S had 5 La at 2.88 to 3.15 Å (of which 2 La are now 3.84 to 3.97 Å away), and lies 0.7 Å off the site.", "In DD-RSH-CAM some of the charge is in a band at a charge of 0, so that state is left out.", "Much of the conduction-band bottom lies on La, whose 4f levels r²SCAN+rVV10 misplaces, so the defect's levels are less sure than usual. At a charge of −1 the extra electrons spread widely from each of the search's usual starting structures that settled in PBEsol, whose conduction band lies too low. So four distorted starting structures were relaxed again at a k-point where that band lies 0.50 eV higher. None gave a settled structure with those electrons localised in the gap. A DX centre isn't ruled out.", "These further numbers aren't settled. A state at a charge of 0 isn't counted, since some of the charge is in a band. If it is counted, then by DD-RSH-CAM's own states, at +1 and 0, (+1/0) lies 0.22 eV inside the conduction band. The energy of so spread an electron depends on the cell. At its one k-point, the perfect crystal's lowest empty level lies 0.52 eV above the conduction-band bottom, and the electron gains up to 0.21 eV by exchange with itself.", "The remaining notes are on the crystal's structure and ground state.", "Learned potentials relaxed some other structures of this formula and put them higher, and DFT didn't calculate them, so one may still be lower."]}, "run_times": {"this_property": ["Our DFT code, r²SCAN DFPT permittivity and Born charges with their ground state (20 atoms, 40 k-points, further k-points of its own for the field's response): 56 s on 16 vCPUs (AMD EPYC).", "Our DFT code, RPA@r²SCAN dielectric matrix at one q-point with its ground state (20 atoms, 2 k-points, 2,081 empty bands, 150 eV screening cutoff): 2.4 min on 16 vCPUs (Intel Xeon).", "Our DFT code, DD-RSH-CAM single point (20 atoms, 30 k-points): 1.8 min on 32 vCPUs (AMD EPYC).", "Our DFT code, DD-RSH-CAM's screened stand-in single point with band energies (20 atoms, 30 k-points, bands at 1 k-point): 2.5 min on 32 vCPUs (Intel Xeon).", "Our DFT code, r²SCAN single point, 2 runs (20 atoms): 29 s (24 k-points) and 52 s (80 k-points) on 4 vCPUs (AMD EPYC).", "Our DFT code, r²SCAN single point with band energies (20 atoms, 24 k-points, bands at 44 k-points): 15 s on 16 vCPUs (AMD EPYC).", "Our DFT code, r²SCAN single point with band energies (20 atoms, 24 k-points, bands at 4 k-points): 21 s on 4 vCPUs (AMD EPYC).", "Our DFT code, HSE06 single point with band energies (20 atoms, 30 k-points, bands at 1 k-point): 2.1 min on 32 vCPUs (AMD EPYC).", "Our DFT code, r²SCAN single point with band energies (20 atoms, 40 k-points, bands at 4 k-points): 22 s on 4 vCPUs (AMD EPYC).", "Our DFT code, r²SCAN DFPT Γ-point phonons, permittivity and Born charges with their ground state (20 atoms, 40 k-points, further k-points of its own for the field's response): 1.7 min on 16 vCPUs (AMD EPYC).", "pydefect, finite-size charge corrections, 12 runs: 1 to 3 s each on 4 vCPUs, summing to 26 s.", "Its runs, timed or not, include those on the perfect crystal, and the semilocal search for the defect's structures."]}}